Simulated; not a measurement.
{"formula": "SrY2S4", "space_group": "Cmcm", "property": "point defect", "of": {"defect": "Ce on Y's site"}, "method": {"name": "r²SCAN+rVV10 supercell at one k-point, searched from several starting structures in PBEsol, corrected for its size, and set against HSE06's band edges", "program": "VASP 6.6.1, with our DFT code for the band edges and the permittivity, and pydefect 0.10.1 for the correction", "known_error": "Levels of a 4f shell weren't checked against measurement, but in r²SCAN Eu's lay 1.1 and 2.9 eV nearer the valence band, in two crystals, than an empirical model of spectra puts them; formation energies were 0.5 eV off for Schottky and Frenkel pairs, nearly all in halides, and a like calculation of neutral oxygen vacancies was 0.8 eV off."}, "notes": ["Charges from +1 to −3 were calculated, in a supercell of 70 atoms whose images lie 11.8 Å apart. There, at one mean-value k-point, away from Γ, VASP relaxed 18 defect structures with PBEsol, and then, with r²SCAN+rVV10, the best at each charge that the defect held. A relaxation stops, often at its first step in the second functional, once it is predicted to gain under 4 meV more in the first or 8 meV in the second, and that gain is counted. One that runs out of steps may have up to 50 meV left. The size correction (after Kumagai and Oba) uses a static permittivity of 14 to 34 by axis.", "Only the nearest neighbours are listed, so longer bonds may be left out.", "The remaining notes are on the crystal's structure and ground state.", "The gap in r²SCAN+rVV10 is typically 20 to 30% too narrow, by our tests."], "caution": "Some of these results are doubtful; see the notes after them.", "values": {"stable_charges": null, "transition_levels": null, "formation_energy_with_fermi_level_at_valence_band_top_eV": null, "formation_energy_with_fermi_level_in_mid_gap_eV": null}, "structure": {"cell": {"a": 3.956, "b": 12.995, "c": 13.351}, "sites": [["Sr", "4c", 0, 0.1124, 0.25], ["Y", "8f", 0, 0.3657, 0.0692], ["S", "4a", 0, 0, 0], ["S", "4c", 0, 0.4491, 0.25], ["S", "8f", 0, 0.2701, 0.615]], "relaxed_in": "r²SCAN+rVV10", "starting_structure": "a calculated one from the Alexandria database"}, "ground_state": {"method": "r²SCAN+rVV10", "program": "our DFT code", "energy_above_hull_meV_per_atom": 15, "magnetic_order": "none"}, "notes_on_the_results": {"notes": ["The band edges are HSE06's, by our DFT code, 2.2 eV apart. Aligned by the mean electrostatic potential, HSE06's valence-band top lies 0.38 eV below r²SCAN+rVV10's, and its conduction-band bottom 0.16 eV above r²SCAN+rVV10's, whose gap is 1.70 eV with the supercell's settings. Unless it is said below, a deep level stays put while those edges move, so its depth changes by that edge's shift.", "The defect's levels aren't settled, since at a charge of 0, −1, −2 and −3 a run didn't finish or didn't settle.", "The study goes on without counting those runs of the defect, so none of the numbers below is settled. That leaves no calculated state at a charge of −2 and −3, though one there may be stable. It may lie far lower, so any formation energy below may be far too high, and any charge beyond those that were calculated is a guess. As the Fermi level rises through the gap, the defect's charge goes from +1 to 0. (+1/0) lies 0.79 eV above the valence-band top and 1.45 eV below the conduction-band bottom: its electron traps itself on a single Ce (one with 6 S neighbours). That comes from the closed shell's own orbital, counted from the band edge, which avoids the self-interaction that spreads such a carrier. This level moves with that edge, so HSE06's shift is no part of its depth.", "At a charge of +1, it has 6 S at 2.61 to 2.76 Å, where Y had 6 S at 2.65 to 2.79 Å. At a charge of 0 the defect has the trapped electron. 100% of its orbital is on one Ce. The Ce's 6 bonds to S, of 2.61 to 2.76 Å, lengthen by 0.08 Å.", "Formation energy, not settled: −0.14 eV with the Fermi level in mid-gap (−0.92 eV at the valence-band top and −0.14 eV at the conduction-band bottom), under the conditions of growth that favour the defect most, with chemical potentials, counted from the elements at 0 K, of −5.15 eV for Ce and −5.22 eV for Y, in equilibrium with solid SrCe₂S₄ from the Materials Project. Where the energy is below zero, the defect would form until it had moved the Fermi level.", "At a charge of 0 the defect can capture a hole from the valence-band top, which frees 0.79 eV. Its luminescence isn't settled, since its levels aren't, so these numbers are only for information. The atoms then move, by 2.0 amu^½ Å in mass-weighted distance, and give 0.38 eV to phonons, so the emission peaks at 0.41 eV. Of that relaxation, 0.21 eV is the correction for the cell's size, mostly for the ions' polarisation beyond it. The motion and its forces are only those within the cell. By the forces that set off that motion, the phonons' mean energy is 36 meV, and so the Huang–Rhys factor is 10. That makes the band 0.28 eV wide at half its height in the cold, and 0.36 eV at 300 K. The two states' parabolas cross 0.11 eV up, which is the classical barrier to capture without light. Any error in HSE06's gap passes into these energies.", "At a charge of 0, −1, −2 and −3 at least one starting structure didn't settle, or rearranged the whole cell, and is left out. Where Ce has a partly filled d or f shell, its levels are less sure, since r²SCAN misplaces such a shell. Spin–orbit coupling is left out, though it is strong in the f shell of Ce.", "These further numbers aren't settled. A state at a charge of −1 isn't counted, since this method can't put a further, loosely held electron on the same footing as the trapped first one. If it is counted, then by r²SCAN+rVV10's own states, at +1 and −1, without the trapped one, (+1/−1) lies 0.00 eV below the conduction-band bottom. A carrier in a wide orbital is counted from its band edge there, and moves with it from r²SCAN to HSE06. The energy of so spread an electron depends on the cell. At its one k-point, the perfect crystal's lowest empty level lies 0.34 eV above the conduction-band bottom.", "The remaining notes are on the crystal's structure and ground state.", "The crystal lies 15 meV per atom above another structure of this formula, one from the Materials Project in space group Pnma."]}, "run_times": {"this_property": ["Our DFT code, r²SCAN single point, 2 runs (14 atoms): 8 s (24 k-points) and 19 s (180 k-points) on 4 vCPUs (AMD EPYC).", "Our DFT code, r²SCAN single point with band energies (14 atoms, 24 k-points, bands at 82 k-points): 12 s on 16 vCPUs (AMD EPYC).", "Our DFT code, r²SCAN single point with band energies, 3 runs (14 atoms): from 11 s (24 k-points, bands at 10 k-points) to 17 s (96 k-points, bands at 4 k-points) on 4 vCPUs (AMD EPYC), summing to 42 s.", "Our DFT code, HSE06 single point with band energies (14 atoms, 24 k-points, bands at 1 k-point): 65 s on 16 vCPUs (AMD EPYC).", "Our DFT code, r²SCAN DFPT Γ-point phonons, permittivity and Born charges with their ground state (14 atoms, 48 k-points, further k-points of its own for the field's response): 69 s on 16 vCPUs (AMD EPYC).", "Our DFT code, r²SCAN DFPT Γ-point phonons with their ground state (14 atoms, 192 k-points): 68 s on 16 vCPUs (AMD EPYC).", "pydefect, finite-size charge corrections, 16 runs: 2 to 4 s each on 4 vCPUs, summing to 46 s.", "Its runs, timed or not, include those on the perfect crystal, and any on an element, but not those behind its hull of competing phases."]}}